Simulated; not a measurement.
{"formula": "TaNbRh2", "space_group": "P4/mmm", "property": "orbital make-up of the electronic states", "method": {"name": "r²SCAN, with Löwdin's projections of the states", "program": "our DFT code", "known_error": "In our tests on 61 crystals, our DFT code and VASP agreed within 0.05 eV on a centre and 1 point on a share nine times in ten, but another choice of orbitals often changes a share by 10 to 60% of itself, and typically moves a centre by 0.1 eV, or by 0.3 for an early metal's d and 0.7 for a metal's p."}, "notes": ["Our DFT code projects the states on free atoms' orbitals, made orthogonal by Löwdin's method, and our own script averages over energy, so counts and shares are approximate.", "A shell's centre is the mean energy of the middle 80% of its filled states, over all its element's atoms, and its marks are the means around their 10% and 90% points. Its count includes its share of the bonds, so a formally empty shell has one too.", "Energies are from the Fermi level, and states are counted down to −12 eV, or −17 for Ta 5d and Nb 4d. A shell may have gaps between its marks, so its centre is a mean and needn't be a level. Weight in a distant band can pull a mark far out, and the centre too.", "Densities of states are of both spins, and are converged to about 5%, except beside narrow peaks and in dips. Those at the Fermi level are averaged over about 0.1 eV, so beside a steep edge they take in its tail.", "The rest of the states lies in shells that aren't named, such as most elements' outer s, or in no orbital, as between the atoms. Most metals' empty p shells aren't projected on, so their neighbours' counts and shares take in part of that weight.", "These states are calculated without spin–orbit coupling, which would split Ta 5d."], "values": {"filled_shells": {"Ta 5d": {"electrons_per_atom": 3.8, "centre_eV": -2.56, "lower_mark_eV": -4.9, "upper_mark_eV": -0.4}, "Nb 4d": {"electrons_per_atom": 4.2, "centre_eV": -2.54, "lower_mark_eV": -5.0, "upper_mark_eV": -0.4}, "Rh 4d": {"electrons_per_atom": 8.2, "centre_eV": -3.07, "lower_mark_eV": -4.8, "upper_mark_eV": -1.2}}, "states_at_the_fermi_level_per_eV_per_atom": 0.75, "mean_states_per_eV_per_atom_in_ranges_from_the_fermi_level": {"−1.5 to 0 eV": 0.98, "−0.3 to 0 eV": 0.81, "0 to 0.3 eV": 0.75, "0 to 1.5 eV": 0.66}, "shares_at_the_fermi_level_percent": {"Nb 4d": 33, "Ta 5d": 28, "Rh 4d": 26, "the rest": 12}, "states_at_the_fermi_level_per_eV_per_atom_of_its_element": {"Ta 5d": 0.85, "Nb 4d": 1.0, "Rh 4d": 0.4}}, "structure": {"cell": {"a": 4.034, "c": 3.838}, "sites": [["Ta", "1a", 0, 0, 0], ["Nb", "1c", 0.5, 0.5, 0], ["Rh", "2e", 0, 0.5, 0.5]], "relaxed_in": "r²SCAN", "starting_structure": "a calculated one from the Alexandria database"}, "ground_state": {"method": "r²SCAN", "program": "our DFT code", "energy_above_hull_meV_per_atom": 33, "magnetic_order": "none"}, "notes_on_the_results": {"notes": ["Within 1.5 eV of the Fermi level the density of states, per eV and atom and averaged over about 0.1 eV, is highest (1.19) at −0.85 eV. Within 1.5 eV of the Fermi level it is lowest (0.58) at +0.85 eV."]}, "run_times": {"this_property": ["Our DFT code, r²SCAN single point with density of states (4 atoms, 9×9×9 k-mesh, 4,352-point k-mesh for the density of states): 19 s on 4 vCPUs (AMD EPYC)."]}}